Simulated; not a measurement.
{"material": "amorphous Ba₀.₈Y₀.₂O₁.₁ on GaN", "family": "amorphous insulators on GaN and silicon carbide", "design": {"channel": "GaN", "host": "Ba", "guest": "Y", "share": 0.2, "nitrogen": 0}, "what": "one periodic stack of amorphous Ba₀.₈Y₀.₂O₁.₁ and GaN(0001), with two interfaces", "formula": "Ba40Ga120Y10H18N120O64", "method": "Quenched from the melt with the learned potential PET-MAD, and partly relaxed in r²SCAN with the channel's inner planes held. The barriers use this stack's line-up, HSE06 edges for the channel, and dielectric-dependent PBE0 edges for the vibrating glass. The channel is two mirrored halves, whose backs are capped with hydrogen and face each other across a gap.", "check_against_measurements": {"summary": "Barriers for holes were compared with 18 photoemission values from three groups, mostly of simple oxides on GaN. A change of insulator within one group's values was 0.63 eV off, against 1.03 eV for predicting no change, but among the metal oxides alone it was hardly better than predicting no change. Barriers for electrons failed the same check (1.6 eV off, no better than no change), and oxynitrides, the interface's own dipole and the other properties are unchecked.", "properties": {"barrier for holes": {"bar": "missed, with an error in a change of 0.63 eV, where 0.5 was allowed and predicting no change gives 1.03", "least_change_taken_as_resolved": "0.65 eV"}}, "failed": {"barrier for electrons": "an error in a change of 1.63 eV, against a bar of 0.50 and 1.60 for predicting no change"}}, "known_limit": "Against 12 measured cases on GaN and SiC, ten of this method's conduction edges were within about 0.8 eV, as often high as low. MgO's was about 3 eV too low, and that of an oxide of Al and Ti 1.5 eV too high. So a change in the barrier for electrons between insulators was no better than predicting none.", "caveats": ["By our own rule, a cell is partly crystallised if its cations' strongest Bragg peak is over half a perfect crystal's. Glassy ones have 0.15 to 0.4 of it, and some lie between.", "The hybrid's gaps of these glasses can miss those of real films by about 2 eV either way. Silica's is 9.9 eV against a measured 8.9 (Afanas'ev and Stesmans, 2000), and MgO's barriers on GaN are 2.3 eV for holes and 0.1 for electrons, against a measured 1.2 and 2.8 (Supardan and colleagues, 2019)."], "quench_ps": 13.8, "partly_crystallised": false, "strongest_bragg_peak_of_the_cations": 0.355, "barriers_ev": {"electrons": 0.906, "holes": 0.036}, "r2scan_gap_at_one_k_point_ev": 1.841, "largest_force_left_ev_angstrom": 0.341, "structure_from_learned_potential": {"lattice_angstrom": [[9.567, 5.524, 0.0], [-9.567, 5.524, 0.0], [0.0, 0.0, 54.545]], "sites_fractional": [["Ga", 0.9991, 0.4985, 0.502], ["Ga", 0.1634, 0.8322, 0.5056], ["Ga", 0.9946, 0.9986, 0.5156], ["Ga", 0.1712, 0.3468, 0.5157], ["Ga", 0.3308, 0.6723, 0.517], ["Ga", 0.3242, 0.1619, 0.5152], ["Ga", 0.5025, 0.4933, 0.5174], ["Ga", 0.6657, 0.8265, 0.5166], ["Ga", 0.5017, 0.0052, 0.5161], ["Ga", 0.6723, 0.3309, 0.5141], ["Ga", 0.8415, 0.6635, 0.5163], ["Ga", 0.8337, 0.1637, 0.5169], ["N", 0.1673, 0.6667, 0.5005], ["N", 0.3322, 0.999, 0.5023], ["N", 0.162, 0.1708, 0.5038], ["N", 0.3416, 0.5093, 0.5039], ["N", 0.5006, 0.8357, 0.5044], ["N", 0.4984, 0.3255, 0.5035], ["N", 0.6707, 0.6606, 0.5044], ["N", 0.8289, 0.9968, 0.5033], ["N", 0.6698, 0.1644, 0.5026], ["N", 0.8321, 0.4996, 0.5008], ["N", 0.9977, 0.8341, 0.5017], ["N", 0.9989, 0.3307, 0.5018], ["Ga", 0.1709, 0.6683, 0.4642], ["Ga", 0.3371, 0.0036, 0.466], ["Ga", 0.1659, 0.167, 0.4677], ["Ga", 0.3355, 0.5016, 0.4679], ["Ga", 0.5011, 0.8342, 0.4681], ["Ga", 0.4995, 0.333, 0.4676], ["Ga", 0.6661, 0.6657, 0.4681], ["Ga", 0.8317, 0.999, 0.4677], ["Ga", 0.6677, 0.1661, 0.4672], ["Ga", 0.8284, 0.5001, 0.4651], ["Ga", 0.9963, 0.8336, 0.4659], ["Ga", 0.9996, 0.327, 0.4657], ["N", 0.0, 0.5, 0.455], ["N", 0.1667, 0.8333, 0.455], ["N", 0.0, 0.0, 0.455], ["N", 0.1667, 0.3333, 0.455], ["N", 0.3333, 0.6667, 0.455], ["N", 0.3333, 0.1667, 0.455], ["N", 0.5, 0.5, 0.455], ["N", 0.6667, 0.8333, 0.455], ["N", 0.5, 0.0, 0.455], ["N", 0.6667, 0.3333, 0.455], ["N", 0.8333, 0.6667, 0.455], ["N", 0.8333, 0.1667, 0.455], ["Ga", 0.0, 0.5, 0.4192], ["Ga", 0.1667, 0.8333, 0.4192], ["Ga", 0.0, 0.0, 0.4192], ["Ga", 0.1667, 0.3333, 0.4192], ["Ga", 0.3333, 0.6667, 0.4192], ["Ga", 0.3333, 0.1667, 0.4192], ["Ga", 0.5, 0.5, 0.4192], ["Ga", 0.6667, 0.8333, 0.4192], ["Ga", 0.5, 0.0, 0.4192], ["Ga", 0.6667, 0.3333, 0.4192], ["Ga", 0.8333, 0.6667, 0.4192], ["Ga", 0.8333, 0.1667, 0.4192], ["N", 0.1667, 0.6667, 0.4074], ["N", 0.3333, 1.0, 0.4074], ["N", 0.1667, 0.1667, 0.4074], ["N", 0.3333, 0.5, 0.4074], ["N", 0.5, 0.8333, 0.4074], ["N", 0.5, 0.3333, 0.4074], ["N", 0.6667, 0.6667, 0.4074], ["N", 0.8333, 1.0, 0.4074], ["N", 0.6667, 0.1667, 0.4074], ["N", 0.8333, 0.5, 0.4074], ["N", 0.0, 0.8333, 0.4074], ["N", 1.0, 0.3333, 0.4074], ["Ga", 0.1667, 0.6667, 0.3716], ["Ga", 0.3333, 1.0, 0.3716], ["Ga", 0.1667, 0.1667, 0.3716], ["Ga", 0.3333, 0.5, 0.3716], ["Ga", 0.5, 0.8333, 0.3716], ["Ga", 0.5, 0.3333, 0.3716], ["Ga", 0.6667, 0.6667, 0.3716], ["Ga", 0.8333, 1.0, 0.3716], ["Ga", 0.6667, 0.1667, 0.3716], ["Ga", 0.8333, 0.5, 0.3716], ["Ga", 0.0, 0.8333, 0.3716], ["Ga", 1.0, 0.3333, 0.3716], ["N", 0.0, 0.5, 0.3598], ["N", 0.1667, 0.8333, 0.3598], ["N", 0.0, 0.0, 0.3598], ["N", 0.1667, 0.3333, 0.3598], ["N", 0.3333, 0.6667, 0.3598], ["N", 0.3333, 0.1667, 0.3598], ["N", 0.5, 0.5, 0.3598], ["N", 0.6667, 0.8333, 0.3598], ["N", 0.5, 0.0, 0.3598], ["N", 0.6667, 0.3333, 0.3598], ["N", 0.8333, 0.6667, 0.3598], ["N", 0.8333, 0.1667, 0.3598], ["Ga", 0.0, 0.5, 0.3239], ["Ga", 0.1667, 0.8333, 0.3239], ["Ga", 0.0, 0.0, 0.3239], ["Ga", 0.1667, 0.3333, 0.3239], ["Ga", 0.3333, 0.6667, 0.3239], ["Ga", 0.3333, 0.1667, 0.3239], ["Ga", 0.5, 0.5, 0.3239], ["Ga", 0.6667, 0.8333, 0.3239], ["Ga", 0.5, 0.0, 0.3239], ["Ga", 0.6667, 0.3333, 0.3239], ["Ga", 0.8333, 0.6667, 0.3239], ["Ga", 0.8333, 0.1667, 0.3239], ["N", 0.1667, 0.6667, 0.3122], ["N", 0.3333, 1.0, 0.3122], ["N", 0.1667, 0.1667, 0.3122], ["N", 0.3333, 0.5, 0.3122], ["N", 0.5, 0.8333, 0.3122], ["N", 0.5, 0.3333, 0.3122], ["N", 0.6667, 0.6667, 0.3122], ["N", 0.8333, 1.0, 0.3122], ["N", 0.6667, 0.1667, 0.3122], ["N", 0.8333, 0.5, 0.3122], ["N", 0.0, 0.8333, 0.3122], ["N", 1.0, 0.3333, 0.3122], ["H", 0.3333, 1.0, 0.2935], ["H", 0.1667, 0.1667, 0.2935], ["H", 0.3333, 0.5, 0.2935], ["H", 0.5, 0.8333, 0.2935], ["H", 0.6667, 0.6667, 0.2935], ["H", 0.6667, 0.1667, 0.2935], ["H", 0.8333, 0.5, 0.2935], ["H", 0.0, 0.8333, 0.2935], ["H", 1.0, 0.3333, 0.2935], ["Ga", 0.9979, 0.5003, 0.009], ["Ga", 0.1746, 0.8304, 0.9994], ["Ga", 0.0042, 0.0109, 0.9971], ["Ga", 0.174, 0.3552, 0.0014], ["Ga", 0.3106, 0.6435, 0.0002], ["Ga", 0.3333, 0.1715, 0.9965], ["Ga", 0.5018, 0.5025, 0.9978], ["Ga", 0.6621, 0.8301, 0.9963], ["Ga", 0.4929, 0.9938, 0.0061], ["Ga", 0.6683, 0.3345, 0.9972], ["Ga", 0.8446, 0.675, 0.998], ["Ga", 0.8291, 0.161, 0.0063], ["N", 0.1635, 0.6648, 0.0146], ["N", 0.3324, 0.005, 0.0119], ["N", 0.1693, 0.1794, 0.0101], ["N", 0.3443, 0.5038, 0.0144], ["N", 0.4885, 0.8223, 0.0099], ["N", 0.503, 0.334, 0.0099], ["N", 0.673, 0.6706, 0.0098], ["N", 0.8293, 0.9947, 0.0112], ["N", 0.6627, 0.1632, 0.0118], ["N", 0.8304, 0.5008, 0.0121], ["N", 0.0107, 0.8438, 0.0103], ["N", 0.9945, 0.3293, 0.0129], ["Ga", 0.1692, 0.6695, 0.0496], ["Ga", 0.3309, 0.0014, 0.048], ["Ga", 0.1676, 0.1678, 0.0464], ["Ga", 0.3359, 0.5005, 0.0488], ["Ga", 0.4993, 0.8295, 0.0474], ["Ga", 0.4992, 0.3335, 0.0461], ["Ga", 0.6669, 0.6664, 0.0461], ["Ga", 0.8332, 0.996, 0.0476], ["Ga", 0.6658, 0.1682, 0.0488], ["Ga", 0.8295, 0.5006, 0.0482], ["Ga", 0.0012, 0.8347, 0.0465], ["Ga", 0.0011, 0.3321, 0.0497], ["N", 0.0, 0.5, 0.0593], ["N", 0.1667, 0.8333, 0.0593], ["N", 0.0, 0.0, 0.0593], ["N", 0.1667, 0.3333, 0.0593], ["N", 0.3333, 0.6667, 0.0593], ["N", 0.3333, 0.1667, 0.0593], ["N", 0.5, 0.5, 0.0593], ["N", 0.6667, 0.8333, 0.0593], ["N", 0.5, 0.0, 0.0593], ["N", 0.6667, 0.3333, 0.0593], ["N", 0.8333, 0.6667, 0.0593], ["N", 0.8333, 0.1667, 0.0593], ["Ga", 0.0, 0.5, 0.0952], ["Ga", 0.1667, 0.8333, 0.0952], ["Ga", 0.0, 0.0, 0.0952], ["Ga", 0.1667, 0.3333, 0.0952], ["Ga", 0.3333, 0.6667, 0.0952], ["Ga", 0.3333, 0.1667, 0.0952], ["Ga", 0.5, 0.5, 0.0952], ["Ga", 0.6667, 0.8333, 0.0952], ["Ga", 0.5, 0.0, 0.0952], ["Ga", 0.6667, 0.3333, 0.0952], ["Ga", 0.8333, 0.6667, 0.0952], ["Ga", 0.8333, 0.1667, 0.0952], ["N", 0.1667, 0.6667, 0.107], ["N", 0.3333, 1.0, 0.107], ["N", 0.1667, 0.1667, 0.107], ["N", 0.3333, 0.5, 0.107], ["N", 0.5, 0.8333, 0.107], ["N", 0.5, 0.3333, 0.107], ["N", 0.6667, 0.6667, 0.107], ["N", 0.8333, 1.0, 0.107], ["N", 0.6667, 0.1667, 0.107], ["N", 0.8333, 0.5, 0.107], ["N", 0.0, 0.8333, 0.107], ["N", 1.0, 0.3333, 0.107], ["Ga", 0.1667, 0.6667, 0.1428], ["Ga", 0.3333, 1.0, 0.1428], ["Ga", 0.1667, 0.1667, 0.1428], ["Ga", 0.3333, 0.5, 0.1428], ["Ga", 0.5, 0.8333, 0.1428], ["Ga", 0.5, 0.3333, 0.1428], ["Ga", 0.6667, 0.6667, 0.1428], ["Ga", 0.8333, 1.0, 0.1428], ["Ga", 0.6667, 0.1667, 0.1428], ["Ga", 0.8333, 0.5, 0.1428], ["Ga", 0.0, 0.8333, 0.1428], ["Ga", 1.0, 0.3333, 0.1428], ["N", 0.0, 0.5, 0.1546], ["N", 0.1667, 0.8333, 0.1546], ["N", 0.0, 0.0, 0.1546], ["N", 0.1667, 0.3333, 0.1546], ["N", 0.3333, 0.6667, 0.1546], ["N", 0.3333, 0.1667, 0.1546], ["N", 0.5, 0.5, 0.1546], ["N", 0.6667, 0.8333, 0.1546], ["N", 0.5, 0.0, 0.1546], ["N", 0.6667, 0.3333, 0.1546], ["N", 0.8333, 0.6667, 0.1546], ["N", 0.8333, 0.1667, 0.1546], ["Ga", 0.0, 0.5, 0.1905], ["Ga", 0.1667, 0.8333, 0.1905], ["Ga", 0.0, 0.0, 0.1905], ["Ga", 0.1667, 0.3333, 0.1905], ["Ga", 0.3333, 0.6667, 0.1905], ["Ga", 0.3333, 0.1667, 0.1905], ["Ga", 0.5, 0.5, 0.1905], ["Ga", 0.6667, 0.8333, 0.1905], ["Ga", 0.5, 0.0, 0.1905], ["Ga", 0.6667, 0.3333, 0.1905], ["Ga", 0.8333, 0.6667, 0.1905], ["Ga", 0.8333, 0.1667, 0.1905], ["N", 0.1667, 0.6667, 0.2022], ["N", 0.3333, 1.0, 0.2022], ["N", 0.1667, 0.1667, 0.2022], ["N", 0.3333, 0.5, 0.2022], ["N", 0.5, 0.8333, 0.2022], ["N", 0.5, 0.3333, 0.2022], ["N", 0.6667, 0.6667, 0.2022], ["N", 0.8333, 1.0, 0.2022], ["N", 0.6667, 0.1667, 0.2022], ["N", 0.8333, 0.5, 0.2022], ["N", 0.0, 0.8333, 0.2022], ["N", 1.0, 0.3333, 0.2022], ["H", 0.3333, 1.0, 0.2209], ["H", 0.1667, 0.1667, 0.2209], ["H", 0.3333, 0.5, 0.2209], ["H", 0.5, 0.8333, 0.2209], ["H", 0.6667, 0.6667, 0.2209], ["H", 0.6667, 0.1667, 0.2209], ["H", 0.8333, 0.5, 0.2209], ["H", 0.0, 0.8333, 0.2209], ["H", 1.0, 0.3333, 0.2209], ["Y", 0.9734, 0.3255, 0.8944], ["Ba", 0.1048, 0.9073, 0.9437], ["Ba", 0.9422, 0.5423, 0.8136], ["O", 0.2443, 0.369, 0.609], ["Ba", 0.7281, 0.4302, 0.8791], ["O", 0.9623, 0.521, 0.905], ["Y", 0.0456, 0.4616, 0.7313], ["Ba", 0.2436, 0.8246, 0.7512], ["O", 0.8836, 0.8687, 0.6593], ["O", 0.8578, 0.1858, 0.5501], ["O", 0.578, 0.8361, 0.9069], ["O", 0.0206, 0.8715, 0.5989], ["Ba", 0.2586, 0.3396, 0.6949], ["O", 0.7129, 0.1722, 0.8915], ["Ba", 0.2265, 0.2095, 0.8743], ["O", 0.3848, 0.5733, 0.6612], ["O", 0.8733, 0.7284, 0.7904], ["Ba", 0.1351, 0.7656, 0.8837], ["Y", 0.5158, 0.9596, 0.8836], ["O", 0.9388, 0.4319, 0.7701], ["O", 0.6709, 0.3694, 0.6579], ["O", 0.8856, 0.058, 0.7737], ["Ba", 0.8982, 0.5182, 0.6828], ["Ba", 0.6052, 0.5735, 0.8263], ["O", 0.4648, 0.0546, 0.7354], ["O", 0.016, 0.1069, 0.7091], ["Ba", 0.6681, 0.188, 0.6315], ["Ba", 0.9608, 0.4436, 0.5591], ["O", 0.7111, 0.3505, 0.5469], ["O", 0.7849, 0.9064, 0.8309], ["O", 0.4346, 0.3396, 0.7273], ["Ba", 0.4084, 0.7739, 0.9428], ["Y", 0.0629, 0.1205, 0.7483], ["O", 0.2038, 0.4132, 0.89], ["O", 0.2602, 0.1534, 0.6625], ["O", 0.1666, 0.0028, 0.7405], ["Ba", 0.869, 0.6925, 0.6309], ["Y", 0.8864, 0.8847, 0.869], ["O", 0.6884, 0.7156, 0.6033], ["O", 0.901, 0.6634, 0.548], ["O", 0.2918, 0.7056, 0.5481], ["Ba", 0.1102, 0.9584, 0.8061], ["O", 0.0862, 0.9253, 0.8539], ["O", 0.8052, 0.3091, 0.7182], ["O", 0.3204, 0.9546, 0.7935], ["O", 0.3461, 0.4138, 0.8432], ["O", 0.0018, 0.6411, 0.7237], ["Ba", 0.0651, 0.9208, 0.6945], ["Ba", 0.7068, 0.1633, 0.7567], ["O", 0.1669, 0.3947, 0.5475], ["Ba", 0.4089, 0.5911, 0.575], ["O", 0.3563, 0.9436, 0.9092], ["Ba", 0.311, 0.7165, 0.6877], ["Ba", 0.5175, 0.1907, 0.6945], ["Y", 0.8406, 0.7883, 0.5706], ["O", 0.2323, 0.2004, 0.7811], ["Y", 0.2173, 0.5134, 0.8513], ["Ba", 0.4842, 0.5943, 0.8871], ["Ba", 0.6469, 0.9891, 0.5738], ["O", 0.9939, 0.2871, 0.9323], ["Ba", 0.0399, 0.0791, 0.6336], ["Ba", 0.5784, 0.7914, 0.6388], ["O", 0.2319, 0.7996, 0.9696], ["Ba", 0.851, 0.1545, 0.687], ["O", 0.142, 0.3454, 0.7475], ["Ba", 0.3043, 0.9314, 0.6349], ["Ba", 0.5187, 0.2052, 0.9327], ["O", 0.882, 0.6765, 0.9655], ["Ba", 0.1391, 0.4663, 0.6394], ["Ba", 0.7978, 0.1456, 0.8442], ["O", 0.3218, 0.1532, 0.9634], ["O", 0.7173, 0.6579, 0.8672], ["Ba", 0.4432, 0.3683, 0.6337], ["O", 0.561, 0.7208, 0.7862], ["O", 0.9893, 0.4075, 0.8529], ["O", 0.701, 0.4092, 0.8328], ["O", 0.199, 0.5742, 0.8136], ["O", 0.6448, 0.8429, 0.9636], ["O", 0.4967, 0.2241, 0.6019], ["Ba", 0.4817, 0.201, 0.8184], ["O", 0.1177, 0.7104, 0.6561], ["O", 0.4936, 0.4531, 0.5504], ["Ba", 0.4197, 0.8178, 0.8159], ["O", 0.0751, 0.4288, 0.6902], ["O", 0.9131, 0.2166, 0.6415], ["O", 0.1953, 0.4953, 0.9764], ["O", 0.9339, 0.8624, 0.9081], ["Ba", 0.4059, 0.5319, 0.7532], ["Ba", 0.2442, 0.3296, 0.9424], ["O", 0.7056, 0.3253, 0.9655], ["O", 0.4942, 0.0427, 0.5489], ["Y", 0.3864, 0.179, 0.7551], ["O", 0.2998, 0.1347, 0.5486], ["O", 0.9541, 0.1149, 0.8771], ["O", 0.2813, 0.6298, 0.731], ["O", 0.4425, 0.8567, 0.6074], ["O", 0.5854, 0.2914, 0.7754], ["O", 0.5132, 0.9943, 0.6643], ["Y", 0.7755, 0.8585, 0.7928], ["Ba", 0.962, 0.4831, 0.95], ["O", 0.6596, 0.8024, 0.5501], ["Ba", 0.1019, 0.3373, 0.7936], ["Ba", 0.1285, 0.1928, 0.5714], ["Ba", 0.246, 0.887, 0.5679], ["O", 0.3442, 0.7298, 0.8643], ["O", 0.0013, 0.037, 0.9646], ["Y", 0.5105, 0.2675, 0.5637], ["Ba", 0.69, 0.6437, 0.939], ["Ba", 0.8297, 0.02, 0.9289], ["O", 0.5337, 0.0363, 0.8449], ["Ba", 0.7849, 0.5283, 0.7543], ["O", 0.975, 0.9679, 0.5484], ["O", 0.4752, 0.5066, 0.9651], ["O", 0.4907, 0.3828, 0.9081]]}, "structure_after_r2scan": {"lattice_angstrom": [[9.567, 5.524, 0.0], [-9.567, 5.524, 0.0], [0.0, 0.0, 54.545]], "sites_fractional": [["Ga", 0.9997, 0.4995, 0.5042], ["Ga", 0.1641, 0.8327, 0.507], ["Ga", 0.995, 0.9984, 0.5157], ["Ga", 0.1711, 0.3441, 0.5161], ["Ga", 0.3332, 0.6721, 0.5171], ["Ga", 0.3259, 0.1619, 0.5151], ["Ga", 0.5029, 0.4941, 0.517], ["Ga", 0.6658, 0.8273, 0.5163], ["Ga", 0.5032, 0.0053, 0.5163], ["Ga", 0.6748, 0.3317, 0.5145], ["Ga", 0.8402, 0.6637, 0.5167], ["Ga", 0.8328, 0.162, 0.5167], ["N", 0.1681, 0.6671, 0.501], ["N", 0.3333, 0.9987, 0.5024], ["N", 0.1629, 0.1699, 0.5037], ["N", 0.3406, 0.5077, 0.5039], ["N", 0.501, 0.8359, 0.504], ["N", 0.5005, 0.3263, 0.5035], ["N", 0.6707, 0.6613, 0.5041], ["N", 0.8297, 0.9966, 0.503], ["N", 0.6703, 0.1649, 0.5025], ["N", 0.8334, 0.5008, 0.501], ["N", 0.9983, 0.8338, 0.502], ["N", 0.9992, 0.3313, 0.5022], ["Ga", 0.1702, 0.668, 0.4649], ["Ga", 0.3367, 0.0029, 0.4664], ["Ga", 0.1659, 0.1671, 0.4678], ["Ga", 0.3354, 0.5015, 0.4681], ["Ga", 0.5011, 0.8343, 0.4682], ["Ga", 0.4999, 0.333, 0.4677], ["Ga", 0.6664, 0.6658, 0.4682], ["Ga", 0.8319, 0.9991, 0.4677], ["Ga", 0.6675, 0.1661, 0.4674], ["Ga", 0.8294, 0.5003, 0.4656], ["Ga", 0.9969, 0.8336, 0.4663], ["Ga", 0.9995, 0.3282, 0.4662], ["N", 0.0, 0.5, 0.455], ["N", 0.1667, 0.8333, 0.455], ["N", 0.0, 0.0, 0.455], ["N", 0.1667, 0.3333, 0.455], ["N", 0.3333, 0.6667, 0.455], ["N", 0.3333, 0.1667, 0.455], ["N", 0.5, 0.5, 0.455], ["N", 0.6667, 0.8333, 0.455], ["N", 0.5, 0.0, 0.455], ["N", 0.6667, 0.3333, 0.455], ["N", 0.8333, 0.6667, 0.455], ["N", 0.8333, 0.1667, 0.455], ["Ga", 0.0, 0.5, 0.4192], ["Ga", 0.1667, 0.8333, 0.4192], ["Ga", 0.0, 0.0, 0.4192], ["Ga", 0.1667, 0.3333, 0.4192], ["Ga", 0.3333, 0.6667, 0.4192], ["Ga", 0.3333, 0.1667, 0.4192], ["Ga", 0.5, 0.5, 0.4192], ["Ga", 0.6667, 0.8333, 0.4192], ["Ga", 0.5, 0.0, 0.4192], ["Ga", 0.6667, 0.3333, 0.4192], ["Ga", 0.8333, 0.6667, 0.4192], ["Ga", 0.8333, 0.1667, 0.4192], ["N", 0.1667, 0.6667, 0.4074], ["N", 0.3333, 1.0, 0.4074], ["N", 0.1667, 0.1667, 0.4074], ["N", 0.3333, 0.5, 0.4074], ["N", 0.5, 0.8333, 0.4074], ["N", 0.5, 0.3333, 0.4074], ["N", 0.6667, 0.6667, 0.4074], ["N", 0.8333, 1.0, 0.4074], ["N", 0.6667, 0.1667, 0.4074], ["N", 0.8333, 0.5, 0.4074], ["N", 0.0, 0.8333, 0.4074], ["N", 1.0, 0.3333, 0.4074], ["Ga", 0.1667, 0.6667, 0.3716], ["Ga", 0.3333, 1.0, 0.3716], ["Ga", 0.1667, 0.1667, 0.3716], ["Ga", 0.3333, 0.5, 0.3716], ["Ga", 0.5, 0.8333, 0.3716], ["Ga", 0.5, 0.3333, 0.3716], ["Ga", 0.6667, 0.6667, 0.3716], ["Ga", 0.8333, 1.0, 0.3716], ["Ga", 0.6667, 0.1667, 0.3716], ["Ga", 0.8333, 0.5, 0.3716], ["Ga", 0.0, 0.8333, 0.3716], ["Ga", 1.0, 0.3333, 0.3716], ["N", 0.0, 0.5, 0.3598], ["N", 0.1667, 0.8333, 0.3598], ["N", 0.0, 0.0, 0.3598], ["N", 0.1667, 0.3333, 0.3598], ["N", 0.3333, 0.6667, 0.3598], ["N", 0.3333, 0.1667, 0.3598], ["N", 0.5, 0.5, 0.3598], ["N", 0.6667, 0.8333, 0.3598], ["N", 0.5, 0.0, 0.3598], ["N", 0.6667, 0.3333, 0.3598], ["N", 0.8333, 0.6667, 0.3598], ["N", 0.8333, 0.1667, 0.3598], ["Ga", 0.0, 0.5, 0.3239], ["Ga", 0.1667, 0.8333, 0.3239], ["Ga", 0.0, 0.0, 0.3239], ["Ga", 0.1667, 0.3333, 0.3239], ["Ga", 0.3333, 0.6667, 0.3239], ["Ga", 0.3333, 0.1667, 0.3239], ["Ga", 0.5, 0.5, 0.3239], ["Ga", 0.6667, 0.8333, 0.3239], ["Ga", 0.5, 0.0, 0.3239], ["Ga", 0.6667, 0.3333, 0.3239], ["Ga", 0.8333, 0.6667, 0.3239], ["Ga", 0.8333, 0.1667, 0.3239], ["N", 0.1667, 0.6667, 0.3122], ["N", 0.3333, 1.0, 0.3122], ["N", 0.1667, 0.1667, 0.3122], ["N", 0.3333, 0.5, 0.3122], ["N", 0.5, 0.8333, 0.3122], ["N", 0.5, 0.3333, 0.3122], ["N", 0.6667, 0.6667, 0.3122], ["N", 0.8333, 1.0, 0.3122], ["N", 0.6667, 0.1667, 0.3122], ["N", 0.8333, 0.5, 0.3122], ["N", 0.0, 0.8333, 0.3122], ["N", 1.0, 0.3333, 0.3122], ["H", 0.3333, 1.0, 0.2935], ["H", 0.1667, 0.1667, 0.2935], ["H", 0.3333, 0.5, 0.2935], ["H", 0.5, 0.8333, 0.2935], ["H", 0.6667, 0.6667, 0.2935], ["H", 0.6667, 0.1667, 0.2935], ["H", 0.8333, 0.5, 0.2935], ["H", 0.0, 0.8333, 0.2935], ["H", 1.0, 0.3333, 0.2935], ["Ga", 0.9998, 0.5001, 0.0064], ["Ga", 0.1855, 0.8398, 0.0015], ["Ga", 0.0055, 0.0094, 0.9967], ["Ga", 0.1714, 0.357, 0.0012], ["Ga", 0.3133, 0.6526, 0.0005], ["Ga", 0.3333, 0.1718, 0.9974], ["Ga", 0.5014, 0.5065, 0.9961], ["Ga", 0.6633, 0.8337, 0.9976], ["Ga", 0.4747, 0.9771, 0.0004], ["Ga", 0.6627, 0.3319, 0.9964], ["Ga", 0.8479, 0.6724, 0.9976], ["Ga", 0.823, 0.157, 0.0057], ["N", 0.1608, 0.6657, 0.0146], ["N", 0.3352, 0.013, 0.0139], ["N", 0.1681, 0.1811, 0.0099], ["N", 0.3434, 0.5057, 0.0136], ["N", 0.4918, 0.8216, 0.0119], ["N", 0.502, 0.3387, 0.0097], ["N", 0.6758, 0.671, 0.0091], ["N", 0.8337, 0.9965, 0.0116], ["N", 0.6525, 0.1546, 0.0096], ["N", 0.8297, 0.4963, 0.0115], ["N", 0.0131, 0.8429, 0.0101], ["N", 0.9903, 0.327, 0.0128], ["Ga", 0.168, 0.6684, 0.0494], ["Ga", 0.3337, 0.0026, 0.0485], ["Ga", 0.1676, 0.1683, 0.0462], ["Ga", 0.3365, 0.5012, 0.0481], ["Ga", 0.4996, 0.8315, 0.0474], ["Ga", 0.4992, 0.3344, 0.0458], ["Ga", 0.6671, 0.6662, 0.0457], ["Ga", 0.8335, 0.9965, 0.0476], ["Ga", 0.6625, 0.1659, 0.0471], ["Ga", 0.8303, 0.5, 0.0475], ["Ga", 0.0017, 0.8349, 0.0463], ["Ga", 0.0004, 0.3322, 0.0492], ["N", 0.0, 0.5, 0.0593], ["N", 0.1667, 0.8333, 0.0593], ["N", 0.0, 0.0, 0.0593], ["N", 0.1667, 0.3333, 0.0593], ["N", 0.3333, 0.6667, 0.0593], ["N", 0.3333, 0.1667, 0.0593], ["N", 0.5, 0.5, 0.0593], ["N", 0.6667, 0.8333, 0.0593], ["N", 0.5, 0.0, 0.0593], ["N", 0.6667, 0.3333, 0.0593], ["N", 0.8333, 0.6667, 0.0593], ["N", 0.8333, 0.1667, 0.0593], ["Ga", 0.0, 0.5, 0.0952], ["Ga", 0.1667, 0.8333, 0.0952], ["Ga", 0.0, 0.0, 0.0952], ["Ga", 0.1667, 0.3333, 0.0952], ["Ga", 0.3333, 0.6667, 0.0952], ["Ga", 0.3333, 0.1667, 0.0952], ["Ga", 0.5, 0.5, 0.0952], ["Ga", 0.6667, 0.8333, 0.0952], ["Ga", 0.5, 0.0, 0.0952], ["Ga", 0.6667, 0.3333, 0.0952], ["Ga", 0.8333, 0.6667, 0.0952], ["Ga", 0.8333, 0.1667, 0.0952], ["N", 0.1667, 0.6667, 0.107], ["N", 0.3333, 1.0, 0.107], ["N", 0.1667, 0.1667, 0.107], ["N", 0.3333, 0.5, 0.107], ["N", 0.5, 0.8333, 0.107], ["N", 0.5, 0.3333, 0.107], ["N", 0.6667, 0.6667, 0.107], ["N", 0.8333, 1.0, 0.107], ["N", 0.6667, 0.1667, 0.107], ["N", 0.8333, 0.5, 0.107], ["N", 0.0, 0.8333, 0.107], ["N", 1.0, 0.3333, 0.107], ["Ga", 0.1667, 0.6667, 0.1428], ["Ga", 0.3333, 1.0, 0.1428], ["Ga", 0.1667, 0.1667, 0.1428], ["Ga", 0.3333, 0.5, 0.1428], ["Ga", 0.5, 0.8333, 0.1428], ["Ga", 0.5, 0.3333, 0.1428], ["Ga", 0.6667, 0.6667, 0.1428], ["Ga", 0.8333, 1.0, 0.1428], ["Ga", 0.6667, 0.1667, 0.1428], ["Ga", 0.8333, 0.5, 0.1428], ["Ga", 0.0, 0.8333, 0.1428], ["Ga", 1.0, 0.3333, 0.1428], ["N", 0.0, 0.5, 0.1546], ["N", 0.1667, 0.8333, 0.1546], ["N", 0.0, 0.0, 0.1546], ["N", 0.1667, 0.3333, 0.1546], ["N", 0.3333, 0.6667, 0.1546], ["N", 0.3333, 0.1667, 0.1546], ["N", 0.5, 0.5, 0.1546], ["N", 0.6667, 0.8333, 0.1546], ["N", 0.5, 0.0, 0.1546], ["N", 0.6667, 0.3333, 0.1546], ["N", 0.8333, 0.6667, 0.1546], ["N", 0.8333, 0.1667, 0.1546], ["Ga", 0.0, 0.5, 0.1905], ["Ga", 0.1667, 0.8333, 0.1905], ["Ga", 0.0, 0.0, 0.1905], ["Ga", 0.1667, 0.3333, 0.1905], ["Ga", 0.3333, 0.6667, 0.1905], ["Ga", 0.3333, 0.1667, 0.1905], ["Ga", 0.5, 0.5, 0.1905], ["Ga", 0.6667, 0.8333, 0.1905], ["Ga", 0.5, 0.0, 0.1905], ["Ga", 0.6667, 0.3333, 0.1905], ["Ga", 0.8333, 0.6667, 0.1905], ["Ga", 0.8333, 0.1667, 0.1905], ["N", 0.1667, 0.6667, 0.2022], ["N", 0.3333, 1.0, 0.2022], ["N", 0.1667, 0.1667, 0.2022], ["N", 0.3333, 0.5, 0.2022], ["N", 0.5, 0.8333, 0.2022], ["N", 0.5, 0.3333, 0.2022], ["N", 0.6667, 0.6667, 0.2022], ["N", 0.8333, 1.0, 0.2022], ["N", 0.6667, 0.1667, 0.2022], ["N", 0.8333, 0.5, 0.2022], ["N", 0.0, 0.8333, 0.2022], ["N", 1.0, 0.3333, 0.2022], ["H", 0.3333, 1.0, 0.2209], ["H", 0.1667, 0.1667, 0.2209], ["H", 0.3333, 0.5, 0.2209], ["H", 0.5, 0.8333, 0.2209], ["H", 0.6667, 0.6667, 0.2209], ["H", 0.6667, 0.1667, 0.2209], ["H", 0.8333, 0.5, 0.2209], ["H", 0.0, 0.8333, 0.2209], ["H", 1.0, 0.3333, 0.2209], ["Y", 0.9498, 0.2756, 0.8946], ["Ba", 0.106, 0.8863, 0.9441], ["Ba", 0.9196, 0.504, 0.8133], ["O", 0.2152, 0.3575, 0.6107], ["Ba", 0.693, 0.3617, 0.8777], ["O", 0.9189, 0.4642, 0.9053], ["Y", 0.0048, 0.4272, 0.7325], ["Ba", 0.1936, 0.7952, 0.7512], ["O", 0.8335, 0.8691, 0.6576], ["O", 0.8526, 0.1773, 0.5499], ["O", 0.5651, 0.79, 0.9066], ["O", 0.9971, 0.882, 0.601], ["Ba", 0.2229, 0.3145, 0.6985], ["O", 0.685, 0.1176, 0.8926], ["Ba", 0.2104, 0.161, 0.8766], ["O", 0.3599, 0.568, 0.6609], ["O", 0.848, 0.6893, 0.7907], ["Ba", 0.1083, 0.7079, 0.8847], ["Y", 0.4899, 0.9053, 0.8842], ["O", 0.8991, 0.3873, 0.7709], ["O", 0.6358, 0.3567, 0.6596], ["O", 0.842, 0.0115, 0.7736], ["Ba", 0.8679, 0.5017, 0.6837], ["Ba", 0.586, 0.5368, 0.8286], ["O", 0.4289, 0.0245, 0.7361], ["O", 0.974, 0.0824, 0.7086], ["Ba", 0.6337, 0.1834, 0.6312], ["Ba", 0.9605, 0.4219, 0.562], ["O", 0.7155, 0.3506, 0.5471], ["O", 0.7807, 0.8604, 0.8325], ["O", 0.4103, 0.3268, 0.7308], ["Ba", 0.4184, 0.7333, 0.9446], ["Y", 0.0212, 0.0804, 0.7476], ["O", 0.1779, 0.3673, 0.8909], ["O", 0.2253, 0.1321, 0.6634], ["O", 0.142, 0.987, 0.7354], ["Ba", 0.8327, 0.6929, 0.6311], ["Y", 0.8632, 0.8336, 0.8721], ["O", 0.6692, 0.7264, 0.6019], ["O", 0.8931, 0.6647, 0.5485], ["O", 0.2969, 0.7001, 0.5485], ["Ba", 0.0755, 0.9188, 0.8099], ["O", 0.0609, 0.8713, 0.8573], ["O", 0.7653, 0.2776, 0.718], ["O", 0.276, 0.904, 0.7955], ["O", 0.3342, 0.3689, 0.8463], ["O", 0.9594, 0.6042, 0.7259], ["Ba", 0.0328, 0.9081, 0.6919], ["Ba", 0.668, 0.1236, 0.7566], ["O", 0.1642, 0.383, 0.5482], ["Ba", 0.4106, 0.5873, 0.5761], ["O", 0.3312, 0.8877, 0.9103], ["Ba", 0.2744, 0.69, 0.6905], ["Ba", 0.4943, 0.1714, 0.6963], ["Y", 0.8358, 0.7928, 0.5705], ["O", 0.1828, 0.1492, 0.7808], ["Y", 0.1942, 0.4596, 0.8512], ["Ba", 0.4552, 0.5394, 0.8895], ["Ba", 0.6498, 0.985, 0.5755], ["O", 0.9747, 0.2478, 0.9333], ["Ba", 0.0111, 0.0791, 0.6328], ["Ba", 0.5569, 0.798, 0.6409], ["O", 0.3192, 0.8494, 0.977], ["Ba", 0.8208, 0.1382, 0.685], ["O", 0.0993, 0.3041, 0.7471], ["Ba", 0.2736, 0.925, 0.6381], ["Ba", 0.498, 0.1491, 0.9339], ["O", 0.9003, 0.6678, 0.9659], ["Ba", 0.1133, 0.4601, 0.6399], ["Ba", 0.7736, 0.088, 0.8456], ["O", 0.3189, 0.1403, 0.9647], ["O", 0.6953, 0.6059, 0.872], ["Ba", 0.4143, 0.363, 0.6373], ["O", 0.5329, 0.6783, 0.7902], ["O", 0.964, 0.352, 0.8538], ["O", 0.6784, 0.3681, 0.8323], ["O", 0.1725, 0.5169, 0.8137], ["O", 0.6443, 0.8683, 0.9659], ["O", 0.4852, 0.2454, 0.6017], ["Ba", 0.4551, 0.1545, 0.8187], ["O", 0.0849, 0.7068, 0.6588], ["O", 0.4946, 0.4564, 0.5499], ["Ba", 0.3822, 0.7703, 0.8162], ["O", 0.0465, 0.4105, 0.6904], ["O", 0.8798, 0.217, 0.638], ["O", 0.1839, 0.4976, 0.9769], ["O", 0.9171, 0.8108, 0.9115], ["Ba", 0.3592, 0.5003, 0.7581], ["Ba", 0.231, 0.2966, 0.9424], ["O", 0.6872, 0.3321, 0.9637], ["O", 0.5004, 0.0408, 0.5491], ["Y", 0.3498, 0.1505, 0.7553], ["O", 0.3061, 0.1359, 0.5483], ["O", 0.9289, 0.0626, 0.8799], ["O", 0.2388, 0.5991, 0.7337], ["O", 0.4206, 0.8749, 0.6057], ["O", 0.5448, 0.2472, 0.7767], ["O", 0.49, 0.981, 0.6646], ["Y", 0.7484, 0.8161, 0.7937], ["Ba", 0.9428, 0.4383, 0.9491], ["O", 0.6573, 0.804, 0.5495], ["Ba", 0.0457, 0.2797, 0.7933], ["Ba", 0.1375, 0.1836, 0.5729], ["Ba", 0.2664, 0.8858, 0.5703], ["O", 0.321, 0.6757, 0.8649], ["O", 0.0054, 0.0206, 0.9639], ["Y", 0.5134, 0.2749, 0.5635], ["Ba", 0.71, 0.5876, 0.9349], ["Ba", 0.8142, 0.9798, 0.9294], ["O", 0.5121, 0.9876, 0.8455], ["Ba", 0.7389, 0.4855, 0.7553], ["O", 0.9735, 0.9708, 0.5483], ["O", 0.4784, 0.5195, 0.9632], ["O", 0.4331, 0.2989, 0.9082]]}, "definitions": "The barrier for holes is the channel's valence edge less the insulator's, and that for electrons is the insulator's conduction edge less the channel's. By our own rule, the glass's valence edge passes over one filled level for every 20 anions, which in oxides usually puts it 0.2 to 0.7 eV under the highest, and with nitrogen can put it further. Its conduction edge passes over up to as many empty levels that are spread over fewer than ten atoms.", "run_times": ["r²SCAN and HSE06 on the channel's crystal (4 atoms): 11 s on 16 vCPUs (Intel Xeon).", "melt, quench and vibrations of the glass with PET-MAD, 6 runs (84 atoms): 1,145 to 1,856 s each on 4 vCPUs (AMD EPYC).", "r²SCAN relaxation of the glass in the DFT code, 6 runs (84 atoms): 411 to 966 s each on 16 vCPUs (Intel Xeon).", "levels of the glass in the DFT code, once with HSE06 and twice with dielectric-dependent PBE0, 6 runs (84 atoms): 288 to 1,102 s each on 16 vCPUs (Intel Xeon).", "melt and quench of the insulator on the channel with PET-MAD, 10 runs (282 atoms): 935 to 1,796 s each on 16 vCPUs (AMD EPYC, Intel Xeon).", "r²SCAN relaxation of the stack in the DFT code, 10 runs (372 atoms): 709 to 2,861 s each on 16 vCPUs (Intel Xeon)."]}